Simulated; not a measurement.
{"formula": "Cu2Al2TeSe3", "space_group": "C2", "property": "point defect", "of": {"defect": "Te vacancy"}, "method": {"name": "r²SCAN supercell at one k-point, searched from several starting structures in PBEsol, corrected for its size, and set against HSE06's band edges", "program": "VASP 6.6.1, with our DFT code for the band edges and the permittivity, and pydefect 0.10.1 for the correction", "known_error": "Seven anion vacancies' levels were 0.6 eV from measured ones on average; formation energies were 0.5 eV off for Schottky and Frenkel pairs, nearly all in halides, and a like calculation of neutral oxygen vacancies was 0.8 eV off."}, "notes": ["Charges from +2 to −2 were calculated, in a supercell of 48 atoms whose images lie 10.7 Å apart. There, at one mean-value k-point, away from Γ, VASP relaxed 13 defect structures with PBEsol, and then, with r²SCAN, the best at each charge that the defect held. A relaxation stops, often at its first step in the second functional, once it is predicted to gain under 4 meV more in the first or 8 meV in the second, and that gain is counted. One that runs out of steps may have up to 50 meV left. The size correction (after Kumagai and Oba) uses a static permittivity of 9.1 to 9.6 by axis.", "Only the nearest neighbours are listed, so longer bonds may be left out.", "The remaining notes are on the crystal's structure and ground state.", "r²SCAN puts Cu's and Ag's filled d levels too high, so such a compound's gap is typically 0.6 to 1.1 eV too narrow, and can close."], "caution": "Some of these results are doubtful; see the notes after them.", "structure": {"cell": {"a": 12.59, "b": 5.707, "c": 5.71, "beta": 116.33}, "sites": [["Cu", "4c", 0.1308, 0, 0.8678], ["Al", "4c", 0.1294, 0.5241, 0.3908], ["Te", "2a", 0, 0.2559, 0], ["Se", "2b", 0, 0.7636, 0.5], ["Se", "4c", 0.25, 0.2647, 0.746]], "relaxed_in": "r²SCAN", "starting_structure": "a calculated one from the Open Quantum Materials Database"}, "values": {"host_band_gap_eV": 2.09, "stable_charges": [2, 0, -1, -2], "transition_levels": [{"charges": "+2/0", "above_valence_band_eV": 0.65, "below_conduction_band_eV": 1.44}, {"charges": "0/-1", "above_valence_band_eV": 1.27, "below_conduction_band_eV": 0.82}, {"charges": "-1/-2", "above_valence_band_eV": 1.88, "below_conduction_band_eV": 0.21}], "formation_energy_with_fermi_level_at_valence_band_top_eV": {"+2": 1.42, "+1": 2.51, "0": 2.71, "-1": 3.99, "-2": 5.87}, "formation_energy_with_fermi_level_in_mid_gap_eV": 2.71, "growth_for_these_energies": {"favours_the_defect": "most", "chemical_potentials_from_elements_at_0_K_eV": {"Te": -0.32}, "in_equilibrium_with": ["the phases into which the crystal would decompose, in its place", "elemental Cu", "solid CuAlSe₂ from the Materials Project", "solid CuAlTe₂ from the Materials Project", "solid Al₂TeSe₂ (structure by analogy)"]}, "opposite_growth": {"chemical_potentials_from_elements_at_0_K_eV": {"Te": -0.04}, "in_equilibrium_with": ["the phases into which the crystal would decompose, in its place", "solid CuAlSe₂ from the Materials Project", "solid CuAlTe₂ from the Materials Project", "solid Al₂TeSe₂ (structure by analogy)", "solid CuTe from our own calculations"], "adds_to_formation_energy_eV": 0.27}, "unpaired_electrons": {"+2": 0, "0": 0, "-1": 1, "-2": 0}, "capture_of_a_carrier": {"charge_before": 1, "captures": "hole", "zero_phonon_line_eV": 1.1, "relaxation_energy_eV": 0.05, "mean_phonon_energy_meV": 24, "huang_rhys_factor": 2.3, "classical_barrier_to_nonradiative_capture_eV": 5.02, "emission_peak_if_radiative_eV": 1.04, "emission_width_at_300_K_eV": 0.13}}, "ground_state": {"method": "r²SCAN", "program": "our DFT code", "energy_above_hull_meV_per_atom": 16, "magnetic_order": "none"}, "notes_on_the_results": {"notes": ["Aligned by the mean electrostatic potential, HSE06's valence-band top lies 0.64 eV below r²SCAN's, and its conduction-band bottom 0.06 eV above r²SCAN's, whose gap is 1.38 eV with the supercell's settings. These values leave out spin–orbit coupling, which narrows the ground state's gap by 0.04 eV. Unless it is said below, a deep level stays put while those edges move, so its depth changes by that edge's shift.", "The level (+2/0) takes more than one electron at once (negative U), and there the charge +1 lies 0.45 eV higher.", "At a charge of +2, one Al atom nearby moves 1.1 Å away from the site, and then has 3 Se at 2.36 to 2.40 Å and 1 Cu at 2.75 Å, while one other Al atom moves 1.1 Å away from the site. At a charge of 0, its 2 nearest Cu (at first 2.55 Å away) move about 0.45 Å outwards, and its 2 nearest Al (at first 2.60 Å away) move about 0.55 Å inwards. At a charge of −1, with one unpaired electron and 55% of the atoms' spin on two Cu and two Al, one Cu atom nearby moves 1.6 Å towards the site, and then has 1 Cu at 2.40 Å, 2 Al at 2.48 to 2.63 Å and 1 Se at 2.72 Å, while one other Cu atom moves 1.3 Å towards the site. At a charge of −2, one Cu atom nearby moves 1.7 Å towards the site, and then has 2 Al at 2.37 to 2.61 Å, 1 Cu at 2.39 Å and 1 Se at 2.79 Å, while one other Cu atom moves 1.4 Å towards the site.", "These energies put the crystal 16 meV per atom above its competing phases of other formulas, which is within the functional's error, so it is taken as level with them, which narrows the chemical potentials' range or fixes them.", "At a charge of +1 the defect can capture a hole from the valence-band top, which frees 1.10 eV. The atoms then move, by 2.2 amu^½ Å in mass-weighted distance, and give 0.05 eV to phonons, so the emission peaks at 1.04 eV. By the forces that set off that motion, the phonons' mean energy is 24 meV, and so the Huang–Rhys factor is 2.3. That makes the band 0.09 eV wide at half its height in the cold, and 0.13 eV at 300 K. The two states' parabolas cross 5.0 eV up, which is the classical barrier to capture without light. Any error in HSE06's gap passes into these energies. This capture is at the level (+2/+1), 1.10 eV above the valence-band top and 0.99 eV below the conduction-band bottom. That isn't among the levels above, since the state at a charge of +1 misses being stable by 0.45 eV where it comes nearest. In that state, with one unpaired electron and 50% of the atoms' spin on two Al and four Cu, one Al atom nearby moves 1.3 Å away from the site, and then has 3 Se at 2.40 to 2.45 Å and 2 Cu at 2.64 to 2.71 Å, while one other Al atom moves 1.3 Å away from the site. Stiff modes rule the phonons' mean energy, so the Huang–Rhys factor is a lower bound. In our tests in GaN, this method's emission peaks were 0.15 to 0.9 eV too low.", "That near the conduction-band bottom, and at so high a charge, (−1/−2) may not lie in the gap at all, given the error of the correction for the cell's size."]}, "run_times": {"this_property": ["Our DFT code, r²SCAN single point (8 atoms, 48 k-points): 7 s on 4 vCPUs (Intel Xeon 6975P-C).", "Our DFT code, HSE06 single point with band energies (8 atoms, 75 k-points, bands at 2 k-points): 97 s on 16 vCPUs (AMD EPYC).", "Our DFT code, r²SCAN single point with band energies (8 atoms, 5×5×5 k-mesh, bands at 4 k-points): 20 s on 4 vCPUs (AMD EPYC).", "Our DFT code, r²SCAN DFPT Γ-point phonons, permittivity and Born charges with their ground state (8 atoms, 128 k-points, further k-points of its own for the field's response): 79 s on 16 vCPUs (AMD EPYC).", "pydefect, finite-size charge corrections, 16 runs: 2 to 3 s each on 4 vCPUs, summing to 35 s.", "Its runs, timed or not, include those on the perfect crystal, and any on an element, but not those behind its hull of competing phases."]}}